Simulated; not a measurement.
{"formula": "La2MgNi2", "space_group": "P4/mbm", "property": "core-level shift in X-ray photoemission", "of": {"line": "Ni 2p", "reference": "NiAl, in space group 221"}, "method": {"name": "r²SCAN without spin–orbit coupling, with a core electron lifted to the Fermi level on one atom in a supercell of 40 atoms, and the valence electrons relaxed (ΔSCF). Our own script subtracts the reference crystal's result", "program": "VASP 6.6.1", "known_error": "In our tests on 43 lines of metals it missed the measured shifts by 0.3 eV on average, and Pd's and Pt's in intermetallics were about 0.6 too high."}, "notes": ["A positive shift is a higher binding energy than the reference's. The initial-state part is from the level's depth in the ground state, and the screening part is positive where the hole is screened less well than in the reference. Satellites, vibrations and surfaces are left out.", "The level's depth is from the crystal's own cell, and the screening part from two runs of the supercell with the same settings, with the hole and without. There the hole's atom is a species of its own, and the others may have softer PAW files.", "The reference was calculated at its measured structure."], "caution": "The crystal's structure or ground state is in some doubt; see the notes after the results.", "values": {"binding_energy_from_the_fermi_level_eV": 852.18, "binding_energy_shift_eV": -0.62, "initial_state_part_eV": -0.54, "screening_part_eV": -0.08, "counted_from": "the Fermi level", "reference_counted_from": "the Fermi level"}, "structure": {"cell": {"a": 7.632, "c": 3.889}, "sites": [["La", "4g", 0.1731, 0.6731, 0], ["Mg", "2b", 0, 0, 0.5], ["Ni", "4h", 0.3805, 0.8805, 0.5]], "relaxed_in": "r²SCAN", "starting_structure": "a calculated one from the Materials Project"}, "ground_state": {"method": "r²SCAN", "program": "our DFT code", "energy_above_hull_meV_per_atom": 0, "magnetic_order": "none"}, "notes_on_the_results": {"notes": ["The remaining notes are on the crystal's structure and ground state.", "Learned potentials relaxed some other structures of this formula and put them higher, and DFT didn't calculate them, so one may still be lower."]}, "run_times": {"this_property": ["VASP, r²SCAN ground state with its core levels, 2 runs: 33 s (2 atoms, 8,788 k-points) and 8.3 min (10 atoms, 400 k-points) on 16 vCPUs.", "VASP, r²SCAN ΔSCF core-level binding energy from a ground state and a core-hole run, 2 runs: 3.7 min (32 atoms, 4×4×4 k-mesh) and 18 min (40 atoms, 3×3×3 k-mesh) on 16 vCPUs (AMD EPYC).", "Together these used 8.1 vCPU-hours.", "Its runs, timed or not, include those on its reference."]}}